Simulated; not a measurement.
{"series": "The ions of LaCl₃₋ₙIₙ, in the gas", "what_changes": "the number of Cl ligands that I replaces, n", "about": "These values are gathered from the members' own records, and the series may have further members that aren't given here. A pair of members is compared in the methods that have both. The methods disagree on it if two put it in opposite orders, each by more than any stated margin, and it's otherwise too close to tell if one is within that margin. Signs are counted likewise. A percentage is null where the mean size is within the margin. Agreement between methods doesn't show that they're right.", "quantities": [{"quantity": "the vertical ionisation energy, in eV", "methods_and_checks": ["Single points in PySCF, in a triple-zeta basis with diffuse functions (quadruple zeta for CCSD(T)), on ωB97X-D3(BJ) structures, with a shared spin–orbit shift and, unless the value is vertical, zero-point energy. A member may never have been made. The check that follows covers only the members that are marked as within it. On 24 measured vertical ionisation energies of transition metals' compounds (d⁰ and d¹⁰ halides and oxides, metallocenes and two carbonyls), ωB97M-V is off by a mean of 0.22 eV (2.3%), which passes the limit of 5% that was set beforehand, as do its trends."], "members": [{"member": "LaCl3", "note": "It's within the check.", "ωB97M-V": 11.3, "PBE0-D3(BJ)": 10.7, "r²SCAN-D4": 10.38, "B2GP-PLYP-D3(BJ)": 11.04, "CCSD(T)": 11.32}, {"member": "LaCl2I", "note": "It's within the check.", "ωB97M-V": 9.65, "PBE0-D3(BJ)": 9.6, "r²SCAN-D4": 9.46, "B2GP-PLYP-D3(BJ)": 9.65, "CCSD(T)": 9.69}, {"member": "LaI3", "note": "It's within the check.", "ωB97M-V": 9.59, "PBE0-D3(BJ)": 9.08, "r²SCAN-D4": 8.88, "B2GP-PLYP-D3(BJ)": 9.46, "CCSD(T)": 9.53}], "agreement": {"margin": 0.05, "all methods": {"on_each_member's_sign": {"agree": 3, "disagree": 0}, "on_each_pair's_order": {"agree": 3, "disagree": 0}}, "PBE0-D3(BJ) against ωB97M-V": {"on_each_member's_sign": {"agree": 3, "disagree": 0}, "on_each_pair's_order": {"agree": 3, "disagree": 0}, "mean_difference": -0.387, "mean_absolute_difference_as_percent_of_the_mean_size": 3.8, "mean_absolute_difference_in_changes_between_members_as_percent_of_their_mean_size": 32.2}, "r²SCAN-D4 against ωB97M-V": {"on_each_member's_sign": {"agree": 3, "disagree": 0}, "on_each_pair's_order": {"agree": 3, "disagree": 0}, "mean_difference": -0.607, "mean_absolute_difference_as_percent_of_the_mean_size": 6.0, "mean_absolute_difference_in_changes_between_members_as_percent_of_their_mean_size": 42.7}, "B2GP-PLYP-D3(BJ) against ωB97M-V": {"on_each_member's_sign": {"agree": 3, "disagree": 0}, "on_each_pair's_order": {"agree": 3, "disagree": 0}, "mean_difference": -0.13, "mean_absolute_difference_as_percent_of_the_mean_size": 1.3, "mean_absolute_difference_in_changes_between_members_as_percent_of_their_mean_size": 15.2}, "CCSD(T) against ωB97M-V": {"on_each_member's_sign": {"agree": 3, "disagree": 0}, "on_each_pair's_order": {"agree": 3, "disagree": 0}, "mean_difference": 0.0, "mean_absolute_difference_as_percent_of_the_mean_size": 0.4, "mean_absolute_difference_in_changes_between_members_as_percent_of_their_mean_size": 5.8}}}, {"quantity": "the adiabatic ionisation energy, in eV", "methods_and_checks": ["Single points in PySCF, in a triple-zeta basis with diffuse functions (quadruple zeta for CCSD(T)), on ωB97X-D3(BJ) structures, with a shared spin–orbit shift and, unless the value is vertical, zero-point energy. A member may never have been made. Each ion has the lowest form that any start reached. Other isomers weren't searched for, and may lie lower. The check that follows covers only the members that are marked as within it. On 23 measured adiabatic ionisation energies of transition metals' compounds (small oxides, carbonyls, Cp compounds and three monofluorides), ωB97M-V is off by a mean of 0.22 eV (2.9%), which passes the limit of 5% that was set beforehand, as do its trends."], "members": [{"member": "LaCl3", "ωB97M-V": 10.12, "PBE0-D3(BJ)": 9.94, "r²SCAN-D4": 9.87, "B2GP-PLYP-D3(BJ)": 10.11, "CCSD(T)": 10.2}, {"member": "LaCl2I", "ωB97M-V": 9.07, "PBE0-D3(BJ)": 8.99, "r²SCAN-D4": 8.94, "B2GP-PLYP-D3(BJ)": 9.08, "CCSD(T)": 9.15}, {"member": "LaI3", "note": "LaI3⁺ has 1 new I–I contact at a bonding distance (3.17 Å). So this value isn't comparable with an intact ion's.", "ωB97M-V": 8.69, "PBE0-D3(BJ)": 8.51, "r²SCAN-D4": 8.52, "B2GP-PLYP-D3(BJ)": 8.58, "CCSD(T)": 8.72}], "agreement": {"margin": 0.05, "all methods": {"on_each_member's_sign": {"agree": 3, "disagree": 0}, "on_each_pair's_order": {"agree": 3, "disagree": 0}}, "PBE0-D3(BJ) against ωB97M-V": {"on_each_member's_sign": {"agree": 3, "disagree": 0}, "on_each_pair's_order": {"agree": 3, "disagree": 0}, "mean_difference": -0.147, "mean_absolute_difference_as_percent_of_the_mean_size": 1.6, "mean_absolute_difference_in_changes_between_members_as_percent_of_their_mean_size": 7.0}, "r²SCAN-D4 against ωB97M-V": {"on_each_member's_sign": {"agree": 3, "disagree": 0}, "on_each_pair's_order": {"agree": 3, "disagree": 0}, "mean_difference": -0.183, "mean_absolute_difference_as_percent_of_the_mean_size": 2.0, "mean_absolute_difference_in_changes_between_members_as_percent_of_their_mean_size": 8.4}, "B2GP-PLYP-D3(BJ) against ωB97M-V": {"on_each_member's_sign": {"agree": 3, "disagree": 0}, "on_each_pair's_order": {"agree": 3, "disagree": 0}, "mean_difference": -0.0367, "mean_absolute_difference_as_percent_of_the_mean_size": 0.5, "mean_absolute_difference_in_changes_between_members_as_percent_of_their_mean_size": 8.4}, "CCSD(T) against ωB97M-V": {"on_each_member's_sign": {"agree": 3, "disagree": 0}, "on_each_pair's_order": {"agree": 3, "disagree": 0}, "mean_difference": 0.0633, "mean_absolute_difference_as_percent_of_the_mean_size": 0.7, "mean_absolute_difference_in_changes_between_members_as_percent_of_their_mean_size": 3.5}}}, {"quantity": "the adiabatic electron affinity, in eV", "methods_and_checks": ["Single points in PySCF, in a triple-zeta basis with diffuse functions (quadruple zeta for CCSD(T)), on ωB97X-D3(BJ) structures, with a shared spin–orbit shift and, unless the value is vertical, zero-point energy. A member may never have been made. Each ion has the lowest form that any start reached. Other isomers weren't searched for, and may lie lower. The check that follows covers only the members that are marked as within it. On 36 measured adiabatic electron affinities of transition metals' compounds (mostly oxides and carbonyls, with only two halides), ωB97M-V is off by a mean of 0.20 eV (9.8%), which passes the limit of 12% that was set beforehand, as do its trends."], "members": [{"member": "LaCl3", "ωB97M-V": 1.35, "PBE0-D3(BJ)": 1.46, "r²SCAN-D4": 1.49, "B2GP-PLYP-D3(BJ)": 1.47, "CCSD(T)": 1.49}, {"member": "LaCl2I", "ωB97M-V": 1.57, "PBE0-D3(BJ)": 1.64, "r²SCAN-D4": 1.69, "B2GP-PLYP-D3(BJ)": 1.64, "CCSD(T)": 1.69}, {"member": "LaI3", "ωB97M-V": 1.84, "PBE0-D3(BJ)": 1.87, "r²SCAN-D4": 1.93, "B2GP-PLYP-D3(BJ)": 1.85, "CCSD(T)": 1.94}], "agreement": {"margin": 0.05, "all methods": {"on_each_member's_sign": {"agree": 3, "disagree": 0}, "on_each_pair's_order": {"agree": 3, "disagree": 0}}, "PBE0-D3(BJ) against ωB97M-V": {"on_each_member's_sign": {"agree": 3, "disagree": 0}, "on_each_pair's_order": {"agree": 3, "disagree": 0}, "mean_difference": 0.07, "mean_absolute_difference_as_percent_of_the_mean_size": 4.4, "mean_absolute_difference_in_changes_between_members_as_percent_of_their_mean_size": 16.3}, "r²SCAN-D4 against ωB97M-V": {"on_each_member's_sign": {"agree": 3, "disagree": 0}, "on_each_pair's_order": {"agree": 3, "disagree": 0}, "mean_difference": 0.117, "mean_absolute_difference_as_percent_of_the_mean_size": 7.4, "mean_absolute_difference_in_changes_between_members_as_percent_of_their_mean_size": 10.2}, "B2GP-PLYP-D3(BJ) against ωB97M-V": {"on_each_member's_sign": {"agree": 3, "disagree": 0}, "on_each_pair's_order": {"agree": 3, "disagree": 0}, "mean_difference": 0.0667, "mean_absolute_difference_as_percent_of_the_mean_size": 4.2, "mean_absolute_difference_in_changes_between_members_as_percent_of_their_mean_size": 22.4}, "CCSD(T) against ωB97M-V": {"on_each_member's_sign": {"agree": 3, "disagree": 0}, "on_each_pair's_order": {"agree": 3, "disagree": 0}, "mean_difference": 0.12, "mean_absolute_difference_as_percent_of_the_mean_size": 7.6, "mean_absolute_difference_in_changes_between_members_as_percent_of_their_mean_size": 8.2}}}, {"quantity": "the peak of the total cross section for ionisation by electrons, in Å²", "methods_and_checks": ["The binary-encounter-Bethe (BEB) model, on PySCF's Hartree–Fock orbitals with its threshold moved to DFT's ionisation energy, or on G₀W₀'s levels from ωB97X-D3(BJ). Both have core potentials beyond Ne. On 1 measured peak cross section of a transition metal's compound, BEB on Hartree–Fock's levels is off by 0.30 Å² (2.0%), but that is too few to judge."], "members": [{"member": "LaCl3", "BEB on Hartree–Fock's levels": 14.4, "BEB on G₀W₀'s levels": 15.9}, {"member": "LaCl2I", "BEB on Hartree–Fock's levels": 16.3, "BEB on G₀W₀'s levels": 18.1}, {"member": "LaI3", "BEB on Hartree–Fock's levels": 20.6, "BEB on G₀W₀'s levels": 22.6}], "agreement": {"BEB on G₀W₀'s levels against BEB on Hartree–Fock's levels": {"on_each_member's_sign": {"agree": 3, "disagree": 0}, "on_each_pair's_order": {"agree": 3, "disagree": 0}, "mean_difference": 1.77, "mean_absolute_difference_as_percent_of_the_mean_size": 10.3, "mean_absolute_difference_in_changes_between_members_as_percent_of_their_mean_size": 8.1}}}, {"quantity": "the mean static electronic polarisability, in Å³", "methods_and_checks": ["ωB97M-V without its VV10 term, in PySCF, with all electrons in x2c-TZVPPall and diffuse functions. The polarisability is the electronic part alone, from the dipole in small static fields. The check that follows covers only the members that are marked as within it. On 16 measured polarisabilities (of hydrides, halides, three metallocenes and OsO4), ωB97M-V is off by a mean of 0.31 Å³ (3.6%), which passes the limit of 6% that was set beforehand, as do its trends."], "members": [{"member": "LaCl3", "ωB97M-V": 12.9}, {"member": "LaCl2I", "ωB97M-V": 16.4}, {"member": "LaI3", "ωB97M-V": 23.4}]}]}